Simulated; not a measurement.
{"formula": "Mn3O4F2", "space_group": "Cm", "property": "electric field gradients and quadrupole couplings", "method": {"name": "r²SCAN+U (U = 1.7 eV on Mn)", "program": "dft", "known_error": "In our tests on 74 crystals, none a known magnet or with a U, 83 quadrupole couplings lay typically 10% from the measured ones, but small ones can be far off, and in four salts with nearly degenerate d orbitals Fe's Mössbauer splittings were mostly 1.6 to 3 times too large."}, "notes": ["The gradients are for atoms at rest. Vzz is the tensor's principal value of largest size. A coupling is the size of eQVzz/h, for the isotope's tabulated quadrupole moment Q (Stone, IAEA, INDC(NDS)-0833, 2021). A site's number counts its element's sites in the structure's order.", "The gradients are those of the magnetic state, whose order, uneven filling of the orbitals or slight distortion can give a site a gradient or an asymmetry that the structure's symmetry forbids. Where it makes a site's atoms differ, the largest is given. An NQR line leaves out the hyperfine field of that order, which would split it.", "The remaining notes are on the crystal's structure and ground state.", "In our tests on oxides, the gap in r²SCAN with a U missed measured ones by 0.5 eV on average, and was about as often too wide as too narrow.", "r²SCAN+U can choose the wrong magnetic order, or give one to a crystal that really has none."], "caution": "Some of these results are doubtful; see the notes after them.", "values": {"sites": {"Mn1": {"Vzz_1e21_V_per_m2": 1.54, "asymmetry": 0.78, "Vzz_axis": "along its bonds to F and O", "isotope": "55Mn", "quadrupole_coupling_size_MHz": 12.3, "highest_NQR_line_MHz": 3.38}, "Mn2": {"Vzz_1e21_V_per_m2": 4.01, "asymmetry": 0.27, "Vzz_axis": "along b", "isotope": "55Mn", "quadrupole_coupling_size_MHz": 32.0, "highest_NQR_line_MHz": 9.47}, "Mn3": {"Vzz_1e21_V_per_m2": -6.4, "asymmetry": 0.59, "Vzz_axis": "along b (towards a neighbouring O)", "isotope": "55Mn", "quadrupole_coupling_size_MHz": 51.1, "highest_NQR_line_MHz": 14.5}, "Mn4": {"Vzz_1e21_V_per_m2": 4.87, "asymmetry": 0.52, "Vzz_axis": "towards a neighbouring O", "isotope": "55Mn", "quadrupole_coupling_size_MHz": 38.9, "highest_NQR_line_MHz": 11.1}, "Mn5": {"Vzz_1e21_V_per_m2": -2.21, "asymmetry": 0.42, "Vzz_axis": "along a (along its bonds to F and O)", "isotope": "55Mn", "quadrupole_coupling_size_MHz": 17.6, "highest_NQR_line_MHz": 5.11}, "Mn6": {"Vzz_1e21_V_per_m2": 3.34, "asymmetry": 0.93, "Vzz_axis": "along b", "isotope": "55Mn", "quadrupole_coupling_size_MHz": 26.7, "highest_NQR_line_MHz": 7.13}, "O1": {"Vzz_1e21_V_per_m2": -9.8, "asymmetry": 0.49, "isotope": "17O", "quadrupole_coupling_size_MHz": 6.07, "highest_NQR_line_MHz": 1.74}, "O2": {"Vzz_1e21_V_per_m2": -14.3, "asymmetry": 0.39, "isotope": "17O", "quadrupole_coupling_size_MHz": 8.87, "highest_NQR_line_MHz": 2.59}, "O3": {"Vzz_1e21_V_per_m2": -9.31, "asymmetry": 0.41, "isotope": "17O", "quadrupole_coupling_size_MHz": 5.76, "highest_NQR_line_MHz": 1.67}, "O4": {"Vzz_1e21_V_per_m2": -8.97, "asymmetry": 0.45, "isotope": "17O", "quadrupole_coupling_size_MHz": 5.55, "highest_NQR_line_MHz": 1.61}, "O5": {"Vzz_1e21_V_per_m2": -9.05, "asymmetry": 0.4, "isotope": "17O", "quadrupole_coupling_size_MHz": 5.6, "highest_NQR_line_MHz": 1.63}, "F1": {"Vzz_1e21_V_per_m2": 12.0, "asymmetry": 0.71}, "F2": {"Vzz_1e21_V_per_m2": -10.1, "asymmetry": 0.21}, "F3": {"Vzz_1e21_V_per_m2": -8.98, "asymmetry": 0.55}, "F4": {"Vzz_1e21_V_per_m2": -9.52, "asymmetry": 0.32}}}, "structure": {"cell": {"a": 9.235, "b": 6.164, "c": 7.378, "beta": 116.57}, "sites": [["Mn", "2a", 0, 0, 0], ["Mn", "2a", -0.0049, 0, 0.4891], ["Mn", "2a", 0.3147, 0, 0.3435], ["Mn", "2a", 0.3321, 0, 0.817], ["Mn", "2a", 0.6505, 0, 0.6711], ["Mn", "2a", 0.6561, 0, 0.1672], ["O", "2a", 0.1059, 0, 0.2839], ["O", "2a", 0.4133, 0, 0.6226], ["O", "4b", 0.1611, 0.1968, 0.6691], ["O", "4b", 0.3233, 0.3025, 0.3315], ["O", "4b", 0.492, 0.1945, 0.9877], ["F", "2a", 0.2485, 0, 0.0409], ["F", "2a", 0.5391, 0, 0.374], ["F", "2a", 0.7596, 0, 0.9603], ["F", "2a", 0.8881, 0, 0.7084]], "relaxed_in": "r²SCAN+U (U = 1.7 eV on Mn)", "starting_structure": "a calculated one from the Materials Project"}, "ground_state": {"method": "r²SCAN+U", "program": "dft", "energy_above_hull_meV_per_atom": 42, "magnetic_order": "antiferromagnetic"}, "notes_on_the_results": {"notes": ["By Löwdin's projections, Mn2's d orbitals hold 4.98 electrons, and dxy + dx²−y² − (dxz + dyz)/2 − dz² is +0.21, with z along the axis of Vzz; Mn3's d orbitals hold 4.95 electrons, and dxy + dx²−y² − (dxz + dyz)/2 − dz² is −0.07, with z along the axis of Vzz; Mn4's d orbitals hold 4.94 electrons, and dxy + dx²−y² − (dxz + dyz)/2 − dz² is −0.04, with z along the axis of Vzz. These counts move charge from anions to cations, so they compare only between sites with like neighbours, and to about 0.03 electron. A positive imbalance makes Vzz more positive, but uneven p orbitals, which aren't counted, often outweigh it.", "Where the asymmetry is near 1, Vzz's sign and axis say little.", "The remaining notes are on the crystal's structure and ground state.", "Another structure of this formula, one from the Materials Project in space group P-1, lies 6 meV per atom below the crystal.", "The electrons with a U may settle in several states, and this is the lowest that a search found in this cell."]}, "run_times": {"this_property": ["r²SCAN+U single point with electric field gradients (36 atoms, 108 k-points, spin-polarised): 2.7 min on 16 vCPUs (Intel Xeon).", "r²SCAN+U single point (36 atoms, 108 k-points, spin-polarised): 3.1 min on 16 vCPUs (Intel Xeon).", "Together these used 93 vCPU-minutes."]}}